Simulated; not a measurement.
{"formula": "Sr2RuIrIn4", "space_group": "Amm2", "property": "optical response and colour of a metal", "method": {"name": "r²SCAN", "program": "dft", "known_error": "In our tests on 21 metals, its reflectance near 633 nm missed the measured one by 4 percentage points in the median, but by 19 to 28 in copper, TiN and AuAl₂, and in an earlier test by 38 in VN."}, "notes": ["The spectrum is that of independent particles, without local fields or spin–orbit coupling. The free electrons' damping isn't calculated, but taken as 0.1 eV. The transitions between bands are smeared by 0.1 eV, and their lifetimes, which would smooth peaks and dips, are left out.", "A reflectance is a flat surface's at normal incidence, and the colour is that of its mirror reflection in daylight. They and ε are means over polarisations. The film is free-standing and has that mean ε, and the sunlight is AM1.5G. The sphere is far smaller than the wavelength, and a value for a range is a mean over photon energy. The dip is the lowest clear local minimum from 390 to 750 nm, and its place is only rough.", "The lowest plasmon is taken as the first energy at which ε₁ rises through zero with an ε₂ under 2, or under 5 if that zero is sharp. The strongest peak of energy loss can lie far higher. Over 8 eV ε₁ often grazes zero, so the plasmon can be many eV wide, and another zero could have counted. Its energy hasn't been tested against measurement."], "values": {"unscreened_plasma_energy_of_free_electrons_eV": 3.93, "least_unscreened_plasma_energy_over_polarisations_eV": 2.22, "polarisation_of_plasmon_and_onset": "along b", "lowest_plasmon_eV": 11.88, "interband_onset_eV": null, "reflectance_percent": {"450 nm": 45, "550 nm": 52, "633 nm": 55, "650 nm": 55}, "permittivity_at_633_nm": {"ε1": -2.9, "ε2": 15}, "dip_in_reflectance": {"wavelength_nm": 430, "reflectance_percent": 43}, "interband_ε2": {"0.5 eV": 58, "0.75 eV": 33, "1 eV": 27, "1.25 eV": 24, "1.5 eV": 19, "2 eV": 14, "3 eV": 10, "5 eV": 4.8}, "plasmonic_quality_−ε1/ε2_at_633_nm": 0.2, "colour_CIELAB": {"L*": 78, "a*": -1, "b*": 7, "C*": 7}, "sunlight_absorbed_by_an_opaque_piece_percent": 42, "daylight_through_a_10_nm_film_percent": 33, "width_of_hyperbolic_range_eV": 0.0, "absorption_of_a_small_sphere_in_water_um2_per_um3": {"400 to 700 nm": 21, "700 to 1350 nm": 6.2}, "mean_interband_ε2_from_800_to_2500_nm": 30}, "structure": {"cell": {"a": 8.019, "b": 4.326, "c": 11.221}, "sites": [["Sr", "2a", 0, 0, 0], ["Sr", "2b", 0.5, 0, 0.1167], ["Ru", "2a", 0, 0, 0.2754], ["Ir", "2b", 0.5, 0, 0.8394], ["In", "4c", 0.1954, 0, 0.7137], ["In", "4c", 0.3024, 0, 0.3995]], "relaxed_in": "r²SCAN", "starting_structure": "a calculated one from the Open Quantum Materials Database"}, "ground_state": {"method": "r²SCAN", "program": "dft", "energy_above_hull_meV_per_atom": 105, "magnetic_order": "none"}, "notes_on_the_results": {"notes": ["The free electrons' plasma energy is 3.93 eV (4.3 along a, 4.8 along b and 2.2 along c). The plasmon is given for light polarised along b, where the crystal conducts best. That polarisation's ε₁ first rises through zero at 5.38 eV, but with an ε₂ of 4.1 that is too damped to count as a plasmon. With such a loss a zero counts only if its width is under a fifth of its energy, and this one's width is 3.00 eV. The lowest zero that is sharp, or has little loss, is the plasmon at 11.88 eV.", "For light polarised along b, the ε₂ of the transitions between bands is already over 1 at 0.3 eV, the lowest energy that is looked at, so no onset is given. A clear window, in which it stays under 1 just above the plasmon, is looked for only where the plasmon lies under 5 eV.", "At 633 nm, by axis, ε is −8.4 + 11i along a, −5.3 + 19i along b and 5.1 + 14i along c. Depending on the polarisation, it reflects 63% along a, 59% along b and 43% along c, a contrast of 21 points by the unrounded values.", "The absorption of a small sphere of it in water has no strong, clear peak between 0.5 and 5 eV, but rises to 87 μm² per μm³ by 5 eV. The sphere's plasmon needs ε₁ near −3.5 and a small ε₂.", "From 0.81 eV to 2.54 eV, ε₁ is negative for one polarisation and positive for another, and that is the widest of several such stretches. But to count as hyperbolic it has to be larger in size than ε₂ in both, and no such range is 0.05 eV wide. Within that stretch it comes nearest at 2.16 eV, where ε is −5.4 + 8.7i along a, −7.3 + 16i along b and 6.2 + 14i along c."]}, "run_times": {"this_property": ["r²SCAN single point with independent-particle optics (8 atoms, 320 k-points, 80-point k-mesh for the optics, 130 bands, k·p interpolation between the k-points): 2.6 min on 4 vCPUs (Intel Xeon)."]}}